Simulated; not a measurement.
{"title": "H₂O breaking the Ge–Ge back bond of (*Ge)₂GeCl₂, on Ge(100)-(2×1), with one Cl on each dimer atom (after 1 Cl₂)", "sort": "cleavage of a back bond", "process": "chemical etching, by neutral molecules or atoms in a vacuum, with no ions, light or solvent", "equation": "(*Ge)₂GeCl₂ + H₂O(g) → (*Ge)GeCl₂(OH) + *GeH", "notation": "A star marks an atom that is bound to the rest of the solid, a dot a dangling bond, and (g) one molecule or atom in the gas.", "surface": "Ge(100)-(2×1), with one Cl on each dimer atom. The surface had already been through (*Ge)₂(*GeCl)GeCl + Cl₂(g) → (*Ge)₂GeCl₂ + *GeCl₂. Each earlier step gave the lowest such product that a search found, whatever its barrier.", "molecules": ["H₂O, water"], "series": [{"series": "A molecule breaks one of a surface atom's bonds (the proton's relay: none; the surface: Ge(100)-(2×1), with one Cl on each dimer atom; the site: 1; the bond: to *Ge (a back bond); the atom's end groups: Cl₂; the atom's bonds to the solid: 2; the earlier steps: 1 × Cl₂)", "what_changes": "the etchant", "here": "H₂O"}, {"series": "A molecule breaks one of a surface atom's bonds (the etchant: H₂O; the proton's relay: none; the atom's end groups: Cl₂; the atom's bonds to the solid: 2; the earlier steps: 1 × Cl₂; the kind of bond: one to the solid)", "what_changes": "the surface and its site", "here": "Ge(100)-(2×1), with one Cl on each dimer atom; site 1; (*Ge)₂GeCl₂; bond to *Ge (a back bond)"}, {"series": "A molecule breaks one of a surface atom's bonds (the etchant: H₂O; the proton's relay: none; the surface: Ge(100)-(2×1), with one Cl on each dimer atom; the site: 1; the atom's end groups at first: Cl; the kind of bond: one to the solid; the earlier steps' gas: Cl₂)", "what_changes": "the number of earlier steps on that atom", "here": "1, (*Ge)₂GeCl₂, bond to *Ge (a back bond)"}, {"series": "A molecule breaks one of a surface atom's bonds (the etchant: H₂O; the proton's relay: none; the surface: Ge(100)-(2×1), with one X on each dimer atom; the site: 1; the bond: to *Ge (a back bond); the atom's end groups: X₂; the atom's bonds to the solid: 2; the earlier steps: 1 × X₂)", "what_changes": "the halogen X", "here": "Cl"}], "method": {"slab": "The slab was cut from the bulk crystal, with 7 atomic layers and an H-capped back. The lowest 2 layers and their H are held. For this record DFT relaxed all but the 32 held atoms of the slab's 82 (Ge₅₆H₁₆Cl₁₀), in a periodic cell of 11.31 by 11.31 Å at 90° (1.28 nm²) that is 27.5 Å high. The cell's sides and the held atoms' places were set beforehand, with our DFT code, another plane-wave PAW code.", "dft": "Plane-wave PAW DFT in VASP 6.6.1, with a cutoff of 500 eV, a 2×2 mesh of k-points shifted from Γ by 0.5 and 0.5 of a step, Gaussian smearing of 0.01 eV and a dipole correction. Each gas is one molecule in a box, at the same cutoff. The PAW datasets are VASP's Cl_h, Ge_GW, Ge_d, H_GW and O_GW_new, whose projectors are applied in real space on slabs. Of an element's two, the one with the d shell as valence is for its atoms in the bonds that the search named, those that leave, those bound to N, O or F before the step, and a gas's. Structures were converged on r²SCAN+rVV10's own forces, to 0.045 eV/Å unless a doubt says otherwise, by our optimiser, in which a learned potential only chooses the next point. A few later relaxations took BFGS steps instead. Each energy is then a single point from a fresh start, with its total moment held at a whole number. Where a closed shell on a slab had orbitals that polarise easily, or a narrow gap, a start with opposed moments was tried too, and a triplet if that won, if the gap was narrow or, in r²SCAN+rVV10, if one atom had filled and empty levels close together. A molecule with a small gap was tried at other total moments. Other methods began from r²SCAN+rVV10's moments, and on a slab kept an open shell's total. The lowest state is given, and that search can miss a lower one. The values in HSE06-D3(BJ), rev-vdW-DF2 and RPBE are such single points on r²SCAN+rVV10's structures, and not those methods' own minima or saddles. RPBE has no dispersion term, so can put a state that dispersion binds, as it does a large adsorbed molecule, far too high. Short launches in RPBE start each run, seed its spins, and print the charges of r²SCAN+rVV10's orbitals, which they then hold still. Their energies and forces, of which VASP can warn, aren't used. HSE06's exact exchange is on VASP's coarser grid (PRECFOCK = Fast), which by an estimate puts about 1% of such cases off by 0.02 to 0.05 eV, or over 10% of a small value.", "search": "Paths were searched with the potential PET-MAD (PET-MAD-S 1.6, learned from r²SCAN without spin), with D3(BJ) added. From 2 choices of reacting atoms it relaxed 110 poses with the bonds half made, tried to climb from 16 of them to saddles, and drove the bonds from 26 other starts, and found 1 path. 2 of the lowest paths were then tried in DFT. The record gives one that runs downhill from the gas if there is one, and otherwise the lowest, preferring those without side reactions. Each saddle has a negative curvature in DFT, and was followed down on both sides. A lower path, or another reaction altogether, may exist. Any barrier between the gas and the path's start wasn't searched for in DFT. Beside those counts, a second search from 30 new starts, with another learned potential, offered DFT one further path. The lowest product was also sought by a second search, from new starts.", "clusters": "A value “on a cluster” is the slab's in HSE06-D3(BJ), plus the named method's less HSE06-D3(BJ)'s on H14Cl2Ge6O, which is cut from each structure around the reacting atoms, with H on its 12 cut bonds. A gas is its own cluster. Those runs are PySCF's, all-electron and scalar-relativistic (X2C), with density fitting and no counterpoise correction. The functionals are in x2c-TZVPPall with added diffuse functions, and the VV10 and rVV10 terms are evaluated on densities that were converged without them. Whatever the cluster leaves out, such as most of a molecule's binding by dispersion, stays the hybrid's. As a test of the cut, the change from r²SCAN+rVV10 to HSE06-D3(BJ) in the reaction energy differs by 0.01 eV between cluster and slab, or 1% of that value. In six steps of deposition, ωB97M-V's values on a cluster lay a mean 0.07 eV (6%) from its values on the whole slab in our DFT code, mostly binding more, and 0.19 eV (25%) for one adsorption.", "zero_point_terms": "They are harmonic, from the vibrations of 11 atoms at and around the reacting bonds, with all the others held. DFT's are from central differences of 0.03 Å, which soften the turning of an X–H, so that a free H₂'s or HF's reads up to about 200i cm⁻¹. "}, "known_errors": ["Where 17 saddles from the same search were set against experiments, mostly for small molecules on silicon and metals, r²SCAN+rVV10's energy from the gas was off by 0.38 eV on average (70% of their mean size), and too low in 16. Against seven measured activation energies of eliminations from silanes, halodisilanes and germanes in the gas, r²SCAN+rVV10 with zero-point terms was off by 0.18 eV on average (8%), and missed our mark on the changes between like reactions (0.28 eV off, or about 100% of their mean size). On those molecules ωB97M-V (7%) and CCSD(T) (5%) met our marks. The highest step of one atom's removal didn't predict the measured activation energies of eight whole etches of Si and SiO₂, and missed our mark. Three of those, all by halogens or their atoms, had a stage for which no path to a stable product was found, and the other five were off by 0.8 eV on average (about 80%). These checks, and any counts of repeated searches, are from calculations in our DFT code, another code. The quickest 26 of 28 steps that were searched afresh in both codes had the same sort of outcome, though in one a search found only a part of the path. Their r²SCAN+rVV10 barriers and other energies differed by a mean 0.018 eV (under 2%), and by at most 0.05 eV but for two reaction energies (0.13 and 0.28 eV), whose searches probably found different products. The other 2 weren't compared.", "In a random 44 steps with a whole barrier, a harder search from another seed moved that by a mean 0.04 eV (3%), and lowered no highest saddle by over 0.05 eV, but in two it found only a barrier 0.3 or 0.5 eV (5 or 48%) higher. Of eight with a partial or stray path, it lowered one by 1.05 eV (75% of those barriers' mean). Of 11 with no barrier, it gave a saddle in one. ", "Energies are electronic ones, extrapolated to no smearing, with no zero-point, thermal or entropy terms and no spin–orbit coupling. They hold for this slab and coverage, and the slab's size wasn't varied for this case.", "A surface that earlier steps prepared may not be in its lowest form. "], "doubts": ["Some of these results are doubtful; see the notes after them."], "reacting_bonds": {"mechanism_searched": "The reacting Ge atom gains OH, and the Ge atom from which it parts gains H.", "site_and_mechanism": "directly", "bonds_to_form": ["Ge49–O83", "Ge41–H84"], "bonds_to_break": ["O83–H84", "Ge49–Ge41"]}, "outcome": "One saddle was found on the path.", "values": [{"quantity": "barrier, for a later part of the step", "definition": "The energy of the saddle less that of the adsorbed complex. The path itself starts 0.31 eV above the latter, and no barrier between those two was calculated.", "eV": {"r²SCAN+rVV10": 0.59, "HSE06-D3(BJ)": 0.69, "rev-vdW-DF2": 0.7, "RPBE": 0.44, "ωB97M-V on a cluster": 0.71}, "agreement": "The slab's 3 methods with dispersion span 0.11 eV, or 19% of r²SCAN+rVV10's value.", "zero_point_term_to_add_eV": {"r²SCAN+rVV10": -0.14}}, {"quantity": "saddle's energy from the gas, for a later part of the step", "definition": "The energy of the saddle less that of the reactants apart. It's negative where the saddle lies below the gas's level.", "eV": {"r²SCAN+rVV10": 0.13, "HSE06-D3(BJ)": 0.32, "rev-vdW-DF2": 0.28, "RPBE": 0.69, "ωB97M-V on a cluster": 0.32}, "agreement": "The slab's 3 methods with dispersion agree on the sign, and span 0.19 eV, or 146% of r²SCAN+rVV10's value. RPBE, without dispersion, has the same sign as r²SCAN+rVV10.", "zero_point_term_to_add_eV": {"r²SCAN+rVV10": -0.07}}, {"quantity": "reverse barrier, for a part of the step", "definition": "The energy of the saddle less that of the path's end.", "eV": {"r²SCAN+rVV10": 0.68, "HSE06-D3(BJ)": 0.71, "rev-vdW-DF2": 0.61, "RPBE": 0.63, "ωB97M-V on a cluster": 0.89}, "agreement": "The slab's 3 methods with dispersion span 0.10 eV, or 15% of r²SCAN+rVV10's value.", "zero_point_term_to_add_eV": {"r²SCAN+rVV10": -0.07}}, {"quantity": "largest rise, for a part of the step", "definition": "Each method's own largest rise from one state to a later one, between the reactants and the products, among the states that it calculated. In r²SCAN+rVV10 it's from the adsorbed complex to the saddle.", "eV": {"r²SCAN+rVV10": 0.59, "HSE06-D3(BJ)": 0.69, "rev-vdW-DF2": 0.7, "RPBE": 0.69, "ωB97M-V on a cluster": 0.71}, "agreement": "The slab's 3 methods with dispersion span 0.11 eV, or 19% of r²SCAN+rVV10's value.", "zero_point_term_to_add_eV": {"r²SCAN+rVV10": -0.14}}, {"quantity": "adsorption energy", "definition": "The energy of the adsorbed complex less that of the reactants apart. It's negative where the gas binds, before it reacts. Only places near the reacting sites were searched.", "eV": {"r²SCAN+rVV10": -0.46, "HSE06-D3(BJ)": -0.36, "rev-vdW-DF2": -0.42, "RPBE": 0.25, "ωB97M-V on a cluster": -0.39}, "agreement": "The slab's 3 methods with dispersion agree on the sign, and span 0.10 eV, or 22% of r²SCAN+rVV10's value. RPBE, without dispersion, has the opposite sign to r²SCAN+rVV10.", "zero_point_term_to_add_eV": {"r²SCAN+rVV10": 0.07}}, {"quantity": "reaction energy", "definition": "The energy of the path's end less that of the reactants apart. It's negative where the step releases energy. The product is the minimum in which this path ends, and may not be the lowest.", "eV": {"r²SCAN+rVV10": -0.55, "HSE06-D3(BJ)": -0.39, "rev-vdW-DF2": -0.34, "RPBE": 0.06, "ωB97M-V on a cluster": -0.57}, "agreement": "The slab's 3 methods with dispersion agree on the sign, and span 0.21 eV, or 38% of r²SCAN+rVV10's value. RPBE, without dispersion, has the opposite sign to r²SCAN+rVV10.", "zero_point_term_to_add_eV": {"r²SCAN+rVV10": 0.01}}, {"quantity": "reaction energy to the lowest product found", "definition": "The same equation's energy, to the lowest product found, which was built from another form of it by exchanging the places of unlike groups on one or two atoms, and relaxed by DFT. No path to that product was calculated. This case's series take this value. Its route or site: directly. In it Ge41 is bonded to H84, Ge36, Ge33 and Ge56; Ge49 is bonded to O83, Cl81, Cl73 and Ge42; O83 is bonded to H85 and Ge49; H84 is bonded to Ge41.", "eV": {"r²SCAN+rVV10": -0.67, "HSE06-D3(BJ)": -0.5, "rev-vdW-DF2": -0.44, "RPBE": -0.04}, "agreement": "The slab's 3 methods with dispersion agree on the sign, and span 0.23 eV, or 34% of r²SCAN+rVV10's value. RPBE, without dispersion, has the same sign as r²SCAN+rVV10."}], "notes": ["No rate is given, since the barrier or the vibrations that were calculated don't support one."], "states": {"about": "All of these are r²SCAN+rVV10's, unless a key names another method. An atom's number is its place in the cell, and a bonded neighbour is any atom within about 1.3 times the sum of the covalent radii, which at a saddle can be a mere contact. Energies count from the surface before the step, with any arriving gas far away. An imaginary wavenumber is from DFT's curvature along a direction that the optimiser's model gave, so its size is roughly a lower limit. Stiff vibrations are the harmonic ones above 1300 cm⁻¹, of the atoms around the reacting bonds alone. A slab's gap and edges are those of the whole thin slab at its k-points, surface states and underside included, so they aren't the material's own. Those points omit Γ, so they can overstate even the slab's gap, and serve only to compare states. Where a molecule has no bound empty level, its LUMO is a state of its box. The dipole is the whole cell's, and is positive where its positive end is on top. Bader's charges are left out where their basins were doubtful, and on a slab with covalent bonds between like atoms, where their signs can mislead. Hirshfeld's are on another scale, and are usually several times smaller. ", "in_order": [{"state": "the surface before the step", "is": "a minimum", "lengths_Å": {"Ge49–Ge41": 2.51}, "bonded_neighbours_Å": {"Ge41": "Ge36 2.44, Ge56 2.46, Ge49 2.51, Ge33 2.52", "Ge49": "Cl73 2.14, Cl81 2.22, Ge42 2.41, Ge41 2.51"}, "hirshfeld_charges_e": {"Ge41": 0.01, "Ge49": 0.2}, "gap_eV": {"r²SCAN+rVV10": 1.29, "HSE06-D3(BJ)": 1.66}, "band_edges_from_the_vacuum_eV": {"r²SCAN+rVV10": {"highest_filled": -6.42, "lowest_empty": -5.13}, "HSE06-D3(BJ)": {"highest_filled": -6.68, "lowest_empty": -5.02}}, "dipole_e_Å": -1.16}, {"state": "the arriving gas", "is": "a molecule of H₂O", "lengths_Å": {"O83–H84": 0.96}, "stiff_vibrations_per_cm": [1629, 3778, 3882], "bonded_neighbours_Å": {"O83": "H84 0.96, H85 0.96", "H84": "O83 0.96"}, "hirshfeld_charges_e": {"O83": -0.31, "H84": 0.15}, "homo_lumo_gap_eV": {"r²SCAN+rVV10": 7.19, "HSE06-D3(BJ)": 7.95}}, {"state": "the adsorbed complex", "is": "a minimum off the path, the lowest that was found with the gas whole, which may lie at another site", "energy_eV": -0.46, "lengths_Å": {"O83–H84": 0.97, "O83–Ge41": 2.87, "H84–Cl80": 2.39}, "stiff_vibrations_per_cm": [1626, 3620, 3704], "bonded_neighbours_Å": {"Ge41": "Ge56 2.47, Ge36 2.51, Ge33 2.53, Ge49 2.54", "Cl80": "Ge56 2.18", "O83": "H84 0.97, H85 0.97", "H84": "O83 0.97"}, "hirshfeld_charges_e": {"Ge41": 0.04, "Cl80": -0.1, "O83": -0.27, "H84": 0.11}, "gap_eV": {"r²SCAN+rVV10": 1.28, "HSE06-D3(BJ)": 1.65}, "dipole_e_Å": -1.02}, {"state": "the path's start", "is": "a minimum", "energy_eV": -0.15, "lengths_Å": {"Ge49–O83": 1.97, "Ge41–H84": 3.06, "O83–H84": 0.99, "Ge49–Ge41": 3.64}}, {"state": "the saddle", "is": "a saddle", "energy_eV": 0.13, "lengths_Å": {"Ge49–O83": 1.84, "Ge41–H84": 1.73, "O83–H84": 1.3, "Ge49–Ge41": 3.96}, "angles_deg": {"H84–O83–Ge49": 103, "Ge41–Ge49–O83": 47, "O83–H84–Ge41": 173, "Ge49–Ge41–H84": 24}, "imaginary_wavenumber_per_cm": 864, "stiff_vibrations_per_cm": [3357], "bonded_neighbours_Å": {"Ge41": "H84 1.73, Ge33 2.43, Ge56 2.43, Ge36 2.46", "Ge49": "O83 1.84, Cl81 2.13, Cl73 2.16, Ge42 2.50", "O83": "H85 0.99, Ge49 1.84", "H84": "Ge41 1.73"}, "hirshfeld_charges_e": {"Ge41": -0.04, "Ge49": 0.33, "O83": -0.2, "H84": 0.02}, "gap_eV": {"r²SCAN+rVV10": 1.33, "HSE06-D3(BJ)": 1.71}, "dipole_e_Å": -1.06}, {"state": "the path's end", "is": "a minimum", "energy_eV": -0.55, "lengths_Å": {"Ge49–O83": 1.78, "Ge41–H84": 1.53, "O83–H84": 2.43, "Ge49–Ge41": 3.84}, "stiff_vibrations_per_cm": [2108, 3614], "bonded_neighbours_Å": {"Ge41": "H84 1.53, Ge36 2.42, Ge33 2.42, Ge56 2.42", "Ge49": "O83 1.78, Cl81 2.15, Cl73 2.18, Ge42 2.50", "O83": "H85 0.97, Ge49 1.78", "H84": "Ge41 1.53"}, "hirshfeld_charges_e": {"Ge41": 0.05, "Ge49": 0.33, "O83": -0.28, "H84": -0.08}, "gap_eV": {"r²SCAN+rVV10": 1.42, "HSE06-D3(BJ)": 1.79}, "dipole_e_Å": -1.11}]}, "structures": {"about": "Positions in Å of the reacting groups and the atoms that hold them, with the vacuum along +z. The minima and saddles are r²SCAN+rVV10's. The slab is periodic in its plane, so two bonded atoms may be printed a cell apart.", "the path's start": "Ge33 2.88 5.55 12.66; Ge36 5.62 2.92 12.50; Ge41 4.62 4.53 14.08; Ge42 7.17 7.07 14.20; Ge49 6.25 6.64 16.56; Ge56 3.48 2.59 15.10; Cl73 5.66 8.72 16.83; Cl81 7.23 6.27 18.44; O83 4.47 5.99 17.10; H84 4.12 5.06 17.05; H85 3.74 6.66 17.13", "the saddle": "Ge33 2.83 5.57 12.61; Ge36 5.67 2.92 12.54; Ge41 4.36 4.36 14.04; Ge42 7.23 7.11 14.21; Ge49 6.29 6.78 16.51; Ge56 3.32 2.46 15.15; Cl73 5.77 8.85 16.81; Cl81 7.22 6.29 18.36; O83 4.66 5.93 16.61; H84 4.58 5.32 15.47; H85 3.92 6.55 16.78", "the path's end": "Ge33 2.84 5.68 12.62; Ge36 5.63 2.80 12.37; Ge41 4.33 4.21 13.84; Ge42 7.17 7.09 14.24; Ge49 5.72 6.85 16.26; Ge56 3.38 2.47 15.23; Cl73 5.77 8.99 16.66; Cl81 5.86 6.16 18.29; O83 4.06 6.41 15.77; H84 5.51 4.96 14.46; H85 3.47 6.52 16.53"}, "notes_on_the_results": {"doubts": ["The layer is crowded, with a Cl of the reacting atom 2.97 Å from another atom's, and the energies include that strain or its relief.", "At the path's start Ge41–Ge49 parted already. No saddle was located for that, and one may lie higher."]}, "run_times": ["search for the lowest product with the learned potential PET-MAD and D3(BJ), 2 runs (82 to 85 atoms): 243 to 364 s each on 16 vCPUs (AMD EPYC).", "relaxations with the learned potential PET-MAD and D3(BJ) (82 atoms): 171 s on 8 vCPUs (AMD EPYC).", "search for the step's paths with the learned potential PET-MAD and D3(BJ) (85 atoms): 5,672 s on 16 vCPUs (AMD EPYC).", "starts for a second search with the learned potential PET-MAD and D3(BJ) (85 atoms): 290 s on 8 vCPUs (AMD EPYC).", "searches for saddles and their ends with a learned potential, and not DFT (85 atoms): 41 s on one shared H100.", "single points on a second search's paths with the learned potential PET-MAD and D3(BJ) (85 atoms): 54 s on 4 vCPUs (AMD EPYC).", "first guesses at the step's saddles with the learned potential PET-MAD and D3(BJ) (85 atoms): 160 s on 16 vCPUs (Intel Xeon).", "relaxations with a learned potential, and not DFT (85 atoms): 28 s on one shared H100.", "checks of the proposed structures with the learned potential PET-MAD and D3(BJ) (85 atoms): 26 s on 8 vCPUs (AMD EPYC).", "single points of a molecule or a capped cluster in HSE06-D3(BJ), ωB97M-V, r²SCAN+rVV10, in a triple-zeta basis, in PySCF, 4 runs (20 to 23 atoms): 177 to 239 s each on 16 vCPUs (AMD EPYC).", "single points of a molecule or a capped cluster in HSE06-D3(BJ), ωB97M-V, r²SCAN+rVV10, in a triple-zeta basis, in PySCF (3 atoms): 12 s on 8 vCPUs (AMD EPYC)."]}